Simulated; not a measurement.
{"formula": "UAs2", "space_group": "P4/nmm", "property": "a calculation that gave no result", "of": "relaxed structure and ground state", "method": {"name": "r²SCAN-L", "program": "VASP 6.6.1", "in_general": "The crystal is relaxed with density functional theory in VASP, a plane-wave PAW code, using r²SCAN-L, a meta-GGA functional that takes the density's Laplacian in place of the orbitals' kinetic energy, with spin. DFT starts from a learned potential's guess (PET-MAD or PET-OMat) where that lies near the starting structure, and from the starting structure too where the guess goes far. A few collinear magnetic orders are tried wherever a moment survives, and the relaxation keeps the starting symmetry unless such an order lowers it. All this is at 0 K, for perfectly ordered crystals, without zero-point energy, spin–orbit coupling, a Hubbard U or long-range dispersion forces. VASP gives the energies, forces and stresses, and our own optimiser moves the atoms and the cell, with the stress corrected for the finite cutoff. With moments it converges badly in VASP at these settings. In our tests on 16 small magnets a tenth of its runs failed, and only four crystals had a result after four or more hours on 16 CPUs. Four elements that it doesn't take here converged in it to energies that seem too low by over 0.1 eV per atom, and a compound could do the same."}, "notes": ["Its times may leave out other runs that it had begun."], "structure": {"relaxed_in": null, "starting_structure": "a measured one from the Crystallography Open Database", "before_relaxation": {"space_group": "P4/nmm", "origin_choice": 2, "cell": {"a": 3.954, "c": 8.116}, "sites": [["U", "2c", 0.25, 0.25, 0.2827], ["As", "2a", 0.75, 0.25, 0], ["As", "2c", 0.25, 0.25, 0.641]]}}, "notes_on_the_results": {"notes": ["The electrons did not reach self-consistency."]}, "run_times": {"this_calculation": ["VASP, r²SCAN-L single point, 7 runs (light settings): from 93 s (6 atoms, 192 k-points) to 71 min (6 atoms, 192 k-points, spin-polarised) on 4 vCPUs, summing to 3.4 h.", "VASP, r²SCAN-L single point, 4 runs (spin-polarised): from 8.2 min (12 atoms, 96 k-points, light settings) to 26 min (12 atoms, 192 k-points) on 16 vCPUs, summing to 69 min.", "The learned potential PET-OMat, finite-difference Hessian to precondition DFT's relaxation, 3 runs: from 8 s to 12 s (both of those: 6 atoms) on 4 vCPUs, summing to 29 s.", "VASP, r²SCAN-L relaxation, 2 runs (6 atoms, spin-polarised): 1.7 h (192 k-points, 9 steps) and 4.0 h (384 k-points, 11 steps) on 16 vCPUs (AMD EPYC).", "VASP, r²SCAN-L relaxation, with its SCF unconverged, 2 runs (12 atoms, 72 k-points, spin-polarised): 53 to 58 min each on 32 vCPUs (AMD EPYC).", "VASP, check of an input that wasn't run, unfinished, 2 runs: 1 to 2 s each on 32 vCPUs (AMD EPYC).", "VASP, r²SCAN-L single point with band energies, with its SCF unconverged, 2 runs (12 atoms, 192 k-points, spin-polarised): 70 min to 2.8 h each on 32 vCPUs (AMD EPYC).", "Together these used 309 vCPU-hours."]}}